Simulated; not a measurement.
{"formula": "C20H22O6", "space_group": "C2", "property": "Bader charges", "method": {"name": "r²SCAN+rVV10, with Bader's analysis of the density", "program": "our DFT code", "known_error": "In our tests on over 100 crystals, our DFT code's and VASP's mean charges of an element differed by 0.01 e in the median, and by about 0.3 e at most, in perchlorates, where our DFT code's match a calculation with all the electrons."}, "notes": ["Sites are numbered by element in the order of the structure's list, and are given only where an element's atoms differ by 0.05 e or more.", "A Bader charge is not an oxidation state: in a salt it's usually smaller, and in an alloy it also counts how the atoms share the space.", "Our own script averages the atoms' charges, and gives any maximum of the density on a bond between two like atoms of a non-metal or metalloid to those atoms.", "The remaining notes are on the crystal's structure and ground state.", "In a crystal of molecules, the gap in r²SCAN+rVV10 was typically 35 to 45% narrower than by G₀W₀ in our tests."], "structure": {"cell": {"a": 17.05, "b": 4.805, "c": 9.806, "beta": 93.78}, "sites": [["C", "4c", 0.0062, 0, 0.4243], ["C", "4c", 0.058, 0.0857, 0.8116], ["C", "4c", 0.0636, 0.268, 0.2581], ["C", "4c", 0.0713, 0.9972, 0.6651], ["C", "4c", 0.1222, 0.4942, 0.2365], ["C", "4c", 0.1348, 0.5839, 0.1044], ["C", "4c", 0.1668, 0.6061, 0.3474], ["C", "4c", 0.1923, 0.7825, 0.0842], ["C", "4c", 0.2236, 0.8061, 0.3267], ["C", "4c", 0.237, 0.893, 0.1951], ["H", "4c", 0.0298, 0.9146, 0.8647], ["H", "4c", 0.0397, 0.8124, 0.4016], ["H", "4c", 0.0696, 0.601, 0.7065], ["H", "4c", 0.0847, 0.069, 0.2183], ["H", "4c", 0.1139, 0.1351, 0.8667], ["H", "4c", 0.0989, 0.5006, 0.0184], ["H", "4c", 0.1131, 0.1388, 0.6216], ["H", "4c", 0.1548, 0.5425, 0.4497], ["H", "4c", 0.2025, 0.8528, -0.0181], ["H", "4c", 0.2185, 0.5494, 0.8191], ["H", "4c", 0.2431, 0.3966, 0.5865], ["O", "4c", 0.0096, 0.3289, 0.8151], ["O", "4c", 0.052, 0.2411, 0.3971], ["O", "4c", 0.1061, 0.7291, 0.6666]], "relaxed_in": "r²SCAN+rVV10", "starting_structure": "a measured one from the Crystallography Open Database"}, "values": {"mean_charges_e": {"C": 0.22, "H": 0.11, "O": -1.13}, "charges_of_unlike_sites_e": {"C1": 0.48, "C2": 0.46, "C3": 1.01, "C4": 0.54, "C5": -0.04, "C6": -0.05, "C7": -0.04, "C8": -0.05, "C9": -0.04, "C10": -0.05, "H1": 0.03, "H2": 0.05, "H3": 0.59, "H4": 0.06, "H5": 0.05, "H6": 0.07, "H7": 0.06, "H8": 0.1, "H9": 0.05, "H10": 0.07, "H11": 0.06}, "mean_basin_volumes_Å3": {"C": 9.2, "H": 5.8, "O": 14.4}}, "ground_state": {"method": "r²SCAN+rVV10", "program": "our DFT code", "energy_above_hull_meV_per_atom": 214, "magnetic_order": "none"}, "notes_on_the_results": {"notes": ["The remaining notes are on the crystal's structure and ground state.", "Its volume ends 6% smaller than in the measured structure from which it began. The calculation leaves out thermal and zero-point expansion."]}, "run_times": {"this_property": ["Our DFT code, r²SCAN+rVV10 single point with Bader charges (48 atoms, 108 k-points): 28 s on 16 vCPUs (AMD EPYC)."]}}